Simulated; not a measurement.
{"fragment": "Cu(cyclo[CH2CH2CHCHCH2CHCHCH])", "formula": "CuC8H11", "face": "θ-CuAl₂(001)", "about": "Part of a network of reactions for the thermal atomic layer deposition of CuAl2 on itself. The slab was cut from the crystal at rev-vdW-DF2's lattice (a = 6.044, c = 4.870 Å), and is 7.1 Å thick, with its lowest 55% of atoms held and Al outermost. In rev-vdW-DF2 it had the lowest surface energy of 29 endings of 9 low-index faces that aren't polar, each in its smallest cell, at chemical potentials midway between those of the film's equilibria with its two neighbouring solids. In rev-vdW-DF2's tests of this slab with Cl, CO and an adatom, a finer k-mesh than the energies' moved an energy of adsorption by up to 0.07 eV (5.8%), a wider cell (where the site was the same) by 0.02 eV (1.8%), and more held layers by 0.10 eV (8.0%), where the percentages are of those energies' mean size. The film is taken to be this form of the crystal, though it may grow in another, or be amorphous.", "method": "Plane-wave PAW DFT. rev-vdW-DF2 made the structures and vibrations, from starts that learned potentials proposed, and r²SCAN+rVV10, optB88-vdW and RPBE are single points on those structures. optB88-vdW is close kin to rev-vdW-DF2, so their agreement shows little, and RPBE has no dispersion, so it binds large fragments too weakly. A star marks what is adsorbed. Each fragment is alone in its cell on a clean face, where a film that grows is crowded and rough. Energies are electronic, with no zero-point energy unless they say so. The slab is Al64Cu24, with its lowest 48 atoms held, in a cell of 1.46 nm² by 25 Å, with a dipole correction. Its k-mesh is 3×3 for structures and 3×3 for energies, which are extrapolated from a Gaussian smearing of 0.2 eV. Each energy had a search for lower electronic states. rev-vdW-DF2's also tested for a magnet, and the other methods have spin only where it found one. Free molecules and solids were relaxed in rev-vdW-DF2 too, in cells and meshes of their own, and each method has one cutoff for them and the slab. Atoms count as bonded within 1.22 times the sum of their covalent radii plus 0.1 Å, and hollows of different stacking aren't told apart. Wavenumbers are with the slab held still, so by the reduced mass the stretch of a bond to one of its atoms is too low, by up to about half where that atom is much the lighter.", "search": "The learned potential PET-MAD relaxed 112 starts, which were made by docking it at random sites. It then tried 96 changes to the lowest. Another learned potential relaxed 144 more starts. DFT relaxed 3 of the proposed structures.", "known_errors": ["Against 9 binding energies of H, O and small molecules on Ru, Rh and Ir, derived from measurements, the mean absolute error was 0.33 eV (29% of the mean size) in rev-vdW-DF2, 0.49 (43%) in r²SCAN+rVV10, 0.33 (29%) in optB88-vdW and 0.29 (25%) in RPBE. In rev-vdW-DF2, all of them were too strong. RPBE's error is mostly that of NH₃ and two alkanes, which it binds too weakly or not at all. In rev-vdW-DF2, 7 differences between them of over 0.2 eV (0.61 on average) were 25% off, and 100% had the right sign. So rev-vdW-DF2 missed our pass mark (0.2 eV and 25%, with differences under 50% off and 85% right in sign). Trends between faces are barely tested. No measured case had a halogen, a precursor or a large ligand, or was on Mo or a compound.", "In all 26 whole reactions that were checked against tabulated enthalpies (of metal halides, carbonyls and RuO₄), all four methods put the way from the gaseous precursor to the film too far uphill, by a mean 1.6 to 1.9 eV a molecule (47% to 57% of the mean size). Their spread doesn't show this error, and how it's shared among the steps is unknown.", "A random 75 early fragments were searched again, about three times as hard and from another seed. In rev-vdW-DF2 that found a state over 0.1 eV lower (3% of a mean formation energy) in 6 of them, by at most 0.8 eV. The larger ones among them had had about 50 to 65 starts on PET-MAD, where later ones have 112."], "first_starts_that_became_something_else_on_PET-MAD": {"Cu([CH]1[CH2][CH][CH]2[CH2][CH2][CH][CH]12)*": 2, "Cu([CH]1[CH][CH]2[CH2][CH2][CH][CH]2[CH2]1)*": 1}, "formation_energy_eV": {"reaction": "Cu(solid) + 8 CH4(g) → Cu(cyclo[CH2CH2CHCHCH2CHCHCH])* + 10.5 H2(g)", "rev-vdW-DF2": 7.39, "r²SCAN+rVV10": 8.3, "optB88-vdW": 7.27, "RPBE": 9.7, "range": "2.43 eV, 30% of their mean size (1.03 eV without RPBE)", "signs": "agree"}, "in_rev-vdW-DF2": {"bonded": "Cu to 4 Al and 1 Cu; C to 1 Al (×3)", "bonds_to_the_slab_Å": {"Cu1–Cu(s)": [2.37], "Cu1–Al(s)": [2.48, 2.51, 2.59, 2.7], "C2–Al(s)": [2.05], "C4–Al(s)": [2.05], "C19–Al(s)": [2.04]}, "own_bonds_Å": {"C2–C4": 1.53, "C4–C6": 1.55, "Cu1–C9": 2.13, "C6–C9": 1.52, "Cu1–C11": 2.11, "C9–C11": 1.39, "C11–C13": 1.51, "C13–C16": 1.53, "C2–C19": 1.54, "C16–C19": 1.55}, "bader_charge_e": -2.5, "bader_charges_e": {"Cu1": -0.53, "C2": -0.59, "C4": -0.57, "C6": 0.05, "C9": -0.11, "C11": -0.12, "C13": 0.05, "C16": 0.05, "C19": -0.59}, "work_function_eV": {"clean": 4.06, "with_it": 3.73}, "d_band_centre_of_the_bonded_atoms_when_clean_eV": -3.8, "largest_move_of_a_slab_atom_Å": 0.63, "poses_and_their_eV_above_it_on_the_structures_mesh": [["Cu to 4 Al and 1 Cu; C to 1 Al (×3)", 0.0], ["Cu to 4 Al and 1 Cu; C to 1 Al (×3)", 0.08], ["Cu to 4 Al and 2 Cu; C to 1 Al (×3)", 0.37]], "structure_Å": "Cu1 0.00 0.00 1.34; C2 0.84 -3.53 1.96; H3 1.01 -4.31 2.74; C4 1.85 -2.39 2.15; H5 2.84 -2.88 2.25; C6 1.70 -1.48 3.40; H7 1.40 -2.09 4.28; H8 2.70 -1.09 3.63; C9 0.79 -0.27 3.30; H10 1.31 0.70 3.40; C11 -0.59 -0.21 3.35; H12 -1.02 0.79 3.48; C13 -1.59 -1.31 3.63; H14 -2.51 -1.07 3.07; H15 -1.87 -1.20 4.70; C16 -1.20 -2.77 3.39; H17 -2.12 -3.36 3.58; H18 -0.48 -3.10 4.15; C19 -0.66 -3.17 1.99; H20 -1.20 -4.11 1.73; Cu(s) 0.16 -0.36 -1.00; Al(s) 1.23 1.75 0.09; Al(s) 2.13 -1.37 0.41; Al(s) -2.06 0.63 0.04; Al(s) -1.20 -2.08 0.36; Al(s) 1.32 -4.47 0.21"}, "run_times": ["a search for a fragment's poses with the learned potential PET-MAD (108 atoms): 1,278 s on 16 vCPUs (Intel Xeon).", "relaxations with a learned potential, and not DFT (108 atoms): 28 s on one shared H100.", "rev-vdW-DF2 relaxation of a slab, 3 runs (108 atoms): 190 to 528 s each on 32 vCPUs (AMD EPYC, Intel Xeon).", "rev-vdW-DF2 relaxation of a slab (88 atoms): 45 s on 16 vCPUs (AMD EPYC).", "rev-vdW-DF2 single point on a slab, with a search for lower electronic states, 3 runs (88 to 108 atoms): 29 to 302 s each on 16 vCPUs (AMD EPYC).", "r²SCAN+rVV10 single point on a slab, with a search for lower electronic states, 2 runs (88 to 108 atoms): 112 to 455 s each on 16 vCPUs (AMD EPYC, Intel Xeon).", "optB88-vdW single point on a slab, with a search for lower electronic states, 2 runs (88 to 108 atoms): 32 to 64 s each on 16 vCPUs (AMD EPYC).", "RPBE single point on a slab, with a search for lower electronic states, 2 runs (88 to 108 atoms): 34 to 61 s each on 16 vCPUs (AMD EPYC).", "rev-vdW-DF2 force constants of an adsorbate by finite differences in the DFT code, 4 runs (108 atoms): 645 to 2,987 s each on 16 vCPUs (AMD EPYC, Intel Xeon)."]}